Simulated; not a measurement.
{"formula": "Cu2WS4", "space_group": "P-42m", "property": "piezoelectric response", "method": {"name": "r²SCAN+rVV10, from the Berry phases and stresses of strained cells, the Born charges and the vibrations at Γ, at 0 K, with the response to a field in r²SCAN", "program": "dft", "known_error": "In our tests of r²SCAN on three crystals like wurtzite, d₃₃ was 2 to 20% from the measured one, and a soft crystal's coefficients, or those whose electrons' and atoms' parts largely cancel, can be much further off."}, "notes": ["The coefficients are the independent ones of one domain, in Voigt's notation, with x along a and y in the plane of a and b. e is for a held strain, and d for a free crystal.", "The values leave out spin–orbit coupling.", "The remaining notes are on the crystal's structure and ground state.", "r²SCAN+rVV10 puts Cu's and Ag's filled d levels too high, so such a compound's gap is typically 0.6 to 1.1 eV too narrow, and can close."], "caution": "Some of these results are doubtful; see the notes after them.", "values": {"largest_longitudinal_e_C_per_m2": 0.05, "largest_longitudinal_d_pC_per_N": 1.9, "largest_shear_d_pC_per_N": 3.7, "size_of_hydrostatic_d_pC_per_N": 0.0, "largest_longitudinal_g_mV_m_per_N": 36.2, "largest_thickness_coupling_k2_percent": 0.1, "largest_shear_thickness_coupling_k2_percent": 0.4, "largest_clamped_film_e31f_C_per_m2": 0.1, "largest_harvesting_figure_GPa": 0.2, "e_C_per_m2": {"e14": 0.03, "e36": 0.08}, "d_pC_per_N": {"d14": 3.2, "d36": 3.7}, "elastic_constants_GPa": {"C11": 119, "C12": 13.5, "C13": 8.4, "C33": 27.4, "C44": 9.4, "C66": 20.4}}, "structure": {"cell": {"a": 5.384, "c": 5.188}, "sites": [["Cu", "2e", 0.5, 0, 0], ["W", "1a", 0, 0, 0], ["S", "4n", 0.2394, 0.2394, 0.2487]], "relaxed_in": "r²SCAN+rVV10", "starting_structure": "a calculated one from the Materials Project"}, "ground_state": {"method": "r²SCAN+rVV10", "program": "dft", "energy_above_hull_meV_per_atom": 46, "magnetic_order": "none"}, "notes_on_the_results": {"notes": ["The longitudinal e is largest in size along (x, y, z) = (0.58, 0.58, 0.58), at +0.05 C/m². Of that, −0.26 comes from the electrons with the atoms held, and +0.31 from the atoms' shifts, to which the vibration at 445 cm⁻¹ (80% S and 18% W, by kinetic energy) gives +0.27.", "A plate's most nearly longitudinal thickness vibration has a coupling k² of up to 0.1%, with the plate's normal along (x, y, z) = (0.43, 0.43, 0.80). Along it, the static permittivity with the cell held is 5.4, and the stiffness against stretching is 35 GPa. A shear thickness vibration's k² is up to 0.4%, with the normal along (x, y, z) = (0.59, 0.00, 0.80). Its motion is along (x, y, z) = (0.00, 1.00, 0.00), with an e of 0.05 C/m² in size and a stiffness at zero field of 13.3 GPa. The static permittivity along that normal is 5.4.", "In a film that its substrate holds in the plane, the transverse coefficient e₃₁,f, which is the charge on its faces for a stretch in the plane, is up to 0.10 C/m² in size, with the film's normal along (x, y, z) = (0.33, 0.33, 0.89). With that normal, e₃₁,f is −0.10 C/m² for a stretch along (x, y, z) = (0.71, −0.71, 0.00), against 0.00 for one across that. Of the −0.10, +0.25 comes from the electrons with the atoms held, and −0.35 from the atoms' shifts, to which the vibration at 445 cm⁻¹ (80% S and 18% W, by kinetic energy) gives −0.19. The harvesting figure e₃₁,f²/ε is up to 0.2 GPa, with the normal along (x, y, z) = (0.29, 0.29, 0.91), where the film's relative permittivity is 5.0.", "In size, the largest longitudinal d is 1.9 pC/N, along (x, y, z) = (0.58, 0.58, 0.58). The largest voltage coefficient g of a plate with electrodes on its faces, which is d over the free crystal's permittivity, both along its normal, is 36.2 mV m/N, along (x, y, z) = (0.55, 0.55, 0.63). The largest shear coefficient of any cut is 3.7 pC/N in size, with the field along c, and the shear in the plane normal to the field. The crystal isn't polar, so an equal pressure on all sides gives no polarisation.", "No total e here reaches 0.1 C/m², and two programs' values can differ by 0.02 C/m², so e and the figures that follow from it are rough.", "The remaining notes are on the crystal's structure and ground state.", "Another structure of this formula, a measured one (COD 7117863) in space group I-42m, lies 7 meV per atom below the crystal."]}, "run_times": {"this_property": ["r²SCAN+rVV10 finite-difference Γ-point phonons with their ground state (7 atoms, 96 k-points): 31 s on 16 vCPUs (AMD EPYC).", "r²SCAN DFPT permittivity and Born charges with their ground state (7 atoms, 96 k-points, further k-points of its own for the field's response): 28 s on 4 vCPUs (AMD EPYC).", "r²SCAN+rVV10 single point with Berry-phase polarisation, 5 runs (7 atoms, 252 k-points): 35 to 66 s each on 4 vCPUs (AMD EPYC), summing to 4.0 min.", "Together these used 26 vCPU-minutes."]}}